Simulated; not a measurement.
{"material": "Ba₀.₅Sr₀.₅GeO₃/YGaO₃ on SrTiO₃(001)", "family": "junctions of perovskite oxides", "design": {"substrate": "SrTiO3", "face": "001", "first": "Ba0.5Sr0.5GeO3", "second": "YGaO3"}, "junction": "Ba₀.₅Sr₀.₅GeO₃/YGaO₃ on SrTiO₃(001)", "structure": "perovskite", "substrate": "SrTiO₃", "face": "(001)", "method": {"program": "dft", "version": "0.2.0 for most permittivities and relaxations of superlattices", "settings": "PAW at 520 eV. Each layer is relaxed in r²SCAN as a strained bulk crystal. Its band edges are those of a dielectric-dependent hybrid, which is PBE0 with its share of exact exchange set once to the inverse of the layer's electronic permittivity in r²SCAN. r²SCAN adds the shifts from a finer k-mesh and from spin–orbit coupling. The potentials at the atoms of an r²SCAN superlattice line up the two layers, whose middles are held while the interfaces relax, and the barriers are the mean of its two interfaces'."}, "check_against_measurements": {"summary": "The barrier for holes was compared with five measured junctions (Schafranek et al., 2011; Treske et al., 2015; Baniecki et al., 2017; Kim et al., 2019; Hoffmann et al., 2026), which are too few for a verdict. Two of the five are photoemission values that their authors think 0.3 and 0.4 eV too small, and two more junctions were left out since laboratories disagree. Its mean error was 0.58 eV in a value, more than the measured values' mean size of 0.34 eV, and 0.43 eV in a change between two junctions, which beats predicting no change (0.73 eV) only through one of the five. Two barriers calculated as 1.1 eV were measured as 0.16 and 0.30 eV, and one calculated as −0.54 eV as 0.15 eV. HSE06, which hadn't been chosen beforehand, did better on the same five, with 0.37 eV in a value and 0.16 eV in a change. The barrier for electrons did worse than predicting no change, with a mean error of 1.2 eV on six junctions, whose values were derived from valence offsets and gaps, or from tunnelling fits that their authors call underestimates (Kim et al., 2017 and 2019; Cho et al., 2021). Alloys and the gaps are unchecked.", "properties": {"barrier for holes": {"bar": "missed, with too few cases, an error in a change of 0.43 eV, against a bar of 0.35 and 0.73 for predicting no change, and an error in a value of 0.58 eV, against a bar of 0.17", "least_change_taken_as_resolved": "0.75 eV"}}, "failed": {"barrier for electrons": "an error in a change of 0.83 eV, against a bar of 0.13 and 0.27 for predicting no change"}}, "warnings": "An alloy is one small ordered cell, the interfaces are undoped, and the atoms don't vibrate. Whether a layer could be grown, or would relax its strain, separate or take another structure, is untested. Each bulk layer keeps a centre of inversion, so a ferroelectric is calculated unpolarised. The superlattice's free planes can polarise. In five junctions with a titanate, barring their moves in the plane changed the r²SCAN line-up by up to 0.05 eV. Relaxed in the DFT code's r²SCAN, eleven alloys' lattice constants lay from 0.1% below to 0.8% above the interpolated ones, so an alloy's strains can be out by that much. Two B cations in equal amounts are in rock-salt order, whose gap may be far from a random alloy's. The layers share an AO plane at one interface and a BO₂ plane at the other, and the barriers are the mean of the two. Those planes leave no charge even where the cations' valences differ, so any electron gas is left out.", "definitions": "The barrier for electrons is the second layer's conduction edge less the first's, and that for holes is the first's valence edge less the second's. Of the four methods, the last is the result, and the only one that the check against measurements speaks of. The substrate only sets the lattice in the plane. Strain is positive under tension, against a lattice that in an alloy is interpolated linearly between calculated ones.", "barriers_from_the_first_layer_into_the_second_eV": {"r²SCAN": {"electrons": 4.019, "holes": 0.134}, "HSE06": {"electrons": 4.081, "holes": 0.051}, "dielectric-dependent hybrid": {"electrons": 4.236, "holes": 0.32}, "that hybrid with spin–orbit coupling": {"electrons": 4.235, "holes": 0.322}}, "calculated_alignment": "straddling (type I)", "layers": [{"material": "Ba₀.₅Sr₀.₅GeO₃", "is_an_ordered_model_of_an_alloy": true, "strains_along_the_cell_vectors_in_the_plane_percent": [1.17, 1.17], "principal_strains_in_the_plane_percent": [1.17, 1.17], "strain_along_the_growth_percent": -1.13, "mean_bonds_A": {"Ge–O": 1.939}, "mean_B_O_B_angles_degrees": {"in the plane": 177.1, "across the plane": 180.0}, "electronic_permittivity_r2scan": 5.12, "share_of_exact_exchange": 0.195, "orbitals_of_the_edges_r2scan": {"valence": {"O 2p": 1.0}, "conduction": {"O 2s": 0.239, "Ge 4s": 0.751}}, "gap_eV": {"r²SCAN": 0.242, "HSE06": 1.263, "dielectric-dependent hybrid": 1.419, "that hybrid with spin–orbit coupling": 1.416}, "structure_before_relaxing_A": {"symbols": ["O", "O", "O", "O", "O", "O", "O", "O", "O", "O", "O", "O", "Ge", "Ge", "Ge", "Ge", "Ba", "Sr", "Ba", "Sr"], "cell": [[5.524, 0.0, 0.0], [0.0, 5.524, 0.0], [0.0, 0.0, 7.667203]], "positions": [[1.2429, 1.5191, -0.191695], [4.0049, 1.2429, 0.191695], [1.5191, 4.2811, -0.191695], [4.2811, 4.0049, 0.191695], [0.276178, 0.0, 1.916801], [2.485822, 2.762, 1.916801], [1.2429, 1.5191, 4.025296], [4.0049, 1.2429, 3.641906], [1.5191, 4.2811, 4.025296], [4.2811, 4.0049, 3.641906], [-0.276178, 0.0, 5.750402], [3.038178, 2.762, 5.750402], [0.0, 0.0, 0.0], [2.762, 2.762, 0.0], [0.0, 0.0, 3.833601], [2.762, 2.762, 3.833601], [2.762, 0.0, 1.916801], [0.0, 2.762, 1.916801], [2.762, 0.0, 5.750402], [0.0, 2.762, 5.750402]]}, "structure_after_relaxing_A": {"symbols": ["O", "O", "O", "O", "O", "O", "O", "O", "O", "O", "O", "O", "Ge", "Ge", "Ge", "Ge", "Ba", "Sr", "Ba", "Sr"], "cell": [[5.524, 0.0, 0.0], [0.0, 5.524, 0.0], [0.0, 0.0, 7.634013]], "positions": [[1.346247, 1.415756, 7.633756], [4.177708, 1.415704, 0.000515], [1.346292, 4.108296, 7.633498], [4.177753, 4.108244, 0.000257], [0.000434, -0.000229, 1.908503], [2.761288, 2.762151, 1.908503], [1.346247, 1.415756, 3.817263], [4.177708, 1.415704, 3.816492], [1.346292, 4.108296, 3.817521], [4.177753, 4.108244, 3.81675], [5.523566, 0.000229, 5.72551], [2.762712, 2.761849, 5.72551], [0.0, 0.0, 0.0], [2.762, 2.762, 0.0], [0.0, 0.0, 3.817006], [2.762, 2.762, 3.817006], [2.761997, 1.2e-05, 1.908503], [8e-05, 2.762043, 1.908503], [2.762003, -1.2e-05, 5.72551], [-8e-05, 2.761957, 5.72551]]}}, {"material": "YGaO₃", "is_an_ordered_model_of_an_alloy": false, "strains_along_the_cell_vectors_in_the_plane_percent": [2.79, 2.79], "principal_strains_in_the_plane_percent": [2.79, 2.79], "strain_along_the_growth_percent": -2.71, "mean_bonds_A": {"Ga–O": 2.007}, "mean_B_O_B_angles_degrees": {"in the plane": 147.4, "across the plane": 142.8}, "electronic_permittivity_r2scan": 4.25, "share_of_exact_exchange": 0.235, "orbitals_of_the_edges_r2scan": {"valence": {"O 2p": 0.991}, "conduction": {"O 2s": 0.285, "O 2p": 0.134, "Ga 4s": 0.408, "Y 4s": 0.01, "Y 5s": 0.159}}, "gap_eV": {"r²SCAN": 4.395, "HSE06": 5.394, "dielectric-dependent hybrid": 5.975, "that hybrid with spin–orbit coupling": 5.972}, "structure_before_relaxing_A": {"symbols": ["O", "O", "O", "O", "O", "O", "O", "O", "O", "O", "O", "O", "Ga", "Ga", "Ga", "Ga", "Y", "Y", "Y", "Y"], "cell": [[5.524, 0.0, 0.0], [0.0, 5.524, 0.0], [0.0, 0.0, 7.475496]], "positions": [[1.2429, 1.5191, -0.186887], [4.0049, 1.2429, 0.186887], [1.5191, 4.2811, -0.186887], [4.2811, 4.0049, 0.186887], [0.276201, 0.0, 1.868874], [2.485799, 2.762, 1.868874], [1.2429, 1.5191, 3.924635], [4.0049, 1.2429, 3.550861], [1.5191, 4.2811, 3.924635], [4.2811, 4.0049, 3.550861], [-0.276201, 0.0, 5.606622], [3.038201, 2.762, 5.606622], [0.0, 0.0, 0.0], [2.762, 2.762, 0.0], [0.0, 0.0, 3.737748], [2.762, 2.762, 3.737748], [2.762, 0.0, 1.868874], [0.0, 2.762, 1.868874], [2.762, 0.0, 5.606622], [0.0, 2.762, 5.606622]]}, "structure_after_relaxing_A": {"symbols": ["O", "O", "O", "O", "O", "O", "O", "O", "O", "O", "O", "O", "Ga", "Ga", "Ga", "Ga", "Y", "Y", "Y", "Y"], "cell": [[5.524, 0.0, 0.0], [0.0, 5.524, 0.0], [0.0, 0.0, 7.393982]], "positions": [[1.089093, 1.674422, 7.000452], [3.851093, 1.087578, 0.39353], [1.672907, 4.436422, 7.000452], [4.434907, 3.849578, 0.39353], [0.587267, 0.203943, 1.848495], [2.174733, 2.965943, 1.848495], [1.089093, 1.674422, 4.090521], [3.851093, 1.087578, 3.303461], [1.672907, 4.436422, 4.090521], [4.434907, 3.849578, 3.303461], [4.936733, -0.203943, 5.545486], [3.349267, 2.558057, 5.545486], [0.0, -0.0, -0.0], [2.762, 2.762, -0.0], [0.0, 0.0, 3.696991], [2.762, 2.762, 3.696991], [2.822141, -0.336663, 1.848495], [-0.060141, 2.425337, 1.848495], [2.701859, 0.336663, 5.545486], [0.060141, 3.098663, 5.545486]]}}], "superlattice": {"thicknesses_A": {"Ba₀.₅Sr₀.₅GeO₃": 21.0, "YGaO₃": 24.0}, "atoms_held": [1, 3, 6, 8, 11, 14, 17, 20, 23, 26, 29, 31, 34, 36, 39, 42, 45, 48, 51, 53, 56, 59, 63, 66, 70, 73, 76, 79, 82, 85, 89, 92, 95, 98, 102, 105, 108, 111, 115, 118], "structure_before_relaxing_A": {"symbols": ["O", "O", "O", "O", "O", "O", "O", "O", "O", "O", "O", "O", "O", "O", "O", "O", "O", "O", "O", "O", "O", "O", "O", "O", "O", "O", "O", "O", "O", "O", "O", "O", "O", "Ge", "Ge", "Ge", "Ge", "Ge", "Ge", "Ge", "Ge", "Ge", "Ge", "Ge", "Ba", "Ba", "Ba", "Sr", "Sr", "Sr", "Ba", "Ba", "Sr", "Sr", "Sr", "O", "O", "O", "O", "O", "O", "O", "O", "O", "O", "O", "O", "O", "O", "O", "O", "O", "O", "O", "O", "O", "O", "O", "O", "O", "O", "O", "O", "O", "O", "O", "O", "O", "O", "O", "O", "O", "O", "O", "Ga", "Ga", "Ga", "Ga", "Ga", "Ga", "Ga", "Ga", "Ga", "Ga", "Ga", "Ga", "Ga", "Y", "Y", "Y", "Y", "Y", "Y", "Y", "Y", "Y", "Y", "Y", "Y", "Y"], "cell": [[5.524, 0.0, 0.0], [0.0, 5.524, 0.0], [0.0, 0.0, 45.023977]], "positions": [[1.346247, 1.415756, 45.02372], [1.346247, 1.415756, 7.633756], [1.346247, 1.415756, 15.267769], [4.177708, 1.415704, 7.634528], [4.177708, 1.415704, 15.268541], [1.346292, 4.108296, 45.023462], [1.346292, 4.108296, 7.633498], [1.346292, 4.108296, 15.267511], [4.177753, 4.108244, 7.63427], [4.177753, 4.108244, 15.268283], [0.000434, 5.523771, 1.908503], [0.000434, 5.523771, 9.542516], [0.000434, 5.523771, 17.176529], [2.761288, 2.762151, 1.908503], [2.761288, 2.762151, 9.542516], [2.761288, 2.762151, 17.176529], [1.346247, 1.415756, 3.817263], [1.346247, 1.415756, 11.451276], [1.346247, 1.415756, 19.085289], [4.177708, 1.415704, 3.816492], [4.177708, 1.415704, 11.450505], [4.177708, 1.415704, 19.084518], [1.346292, 4.108296, 3.817521], [1.346292, 4.108296, 11.451534], [1.346292, 4.108296, 19.085547], [4.177753, 4.108244, 3.81675], [4.177753, 4.108244, 11.450763], [4.177753, 4.108244, 19.084776], [5.523566, 0.000229, 5.72551], [5.523566, 0.000229, 13.359523], [2.762712, 2.761849, 5.72551], [2.762712, 2.761849, 13.359523], [2.762712, 2.761849, 20.993536], [0.0, 0.0, 0.0], [0.0, 0.0, 7.634013], [0.0, 0.0, 15.268026], [2.762, 2.762, 7.634013], [2.762, 2.762, 15.268026], [0.0, 0.0, 3.817006], [0.0, 0.0, 11.451019], [0.0, 0.0, 19.085032], [2.762, 2.762, 3.817006], [2.762, 2.762, 11.451019], [2.762, 2.762, 19.085032], [2.761997, 1.2e-05, 1.908503], [2.761997, 1.2e-05, 9.542516], [2.761997, 1.2e-05, 17.176529], [8e-05, 2.762043, 1.908503], [8e-05, 2.762043, 9.542516], [8e-05, 2.762043, 17.176529], [2.762003, 5.523988, 5.72551], [2.762003, 5.523988, 13.359523], [5.52392, 2.761957, 5.72551], [5.52392, 2.761957, 13.359523], [5.52392, 2.761957, 20.993536], [1.089093, 1.674422, 22.448501], [1.089093, 1.674422, 29.842483], [1.089093, 1.674422, 37.236465], [3.851093, 1.087578, 23.235561], [3.851093, 1.087578, 30.629543], [3.851093, 1.087578, 38.023525], [3.851093, 1.087578, 0.39353], [1.672907, 4.436422, 22.448501], [1.672907, 4.436422, 29.842483], [1.672907, 4.436422, 37.236465], [4.434907, 3.849578, 23.235561], [4.434907, 3.849578, 30.629543], [4.434907, 3.849578, 38.023525], [4.434907, 3.849578, 0.39353], [0.587267, 0.203943, 24.690526], [0.587267, 0.203943, 32.084508], [0.587267, 0.203943, 39.47849], [2.174733, 2.965943, 24.690526], [2.174733, 2.965943, 32.084508], [2.174733, 2.965943, 39.47849], [1.089093, 1.674422, 26.932552], [1.089093, 1.674422, 34.326534], [1.089093, 1.674422, 41.720516], [3.851093, 1.087578, 26.145492], [3.851093, 1.087578, 33.539474], [3.851093, 1.087578, 40.933456], [1.672907, 4.436422, 26.932552], [1.672907, 4.436422, 34.326534], [1.672907, 4.436422, 41.720516], [4.434907, 3.849578, 26.145492], [4.434907, 3.849578, 33.539474], [4.434907, 3.849578, 40.933456], [4.936733, 5.320057, 20.993535], [4.936733, 5.320057, 28.387517], [4.936733, 5.320057, 35.781499], [4.936733, 5.320057, 43.175481], [3.349267, 2.558057, 28.387517], [3.349267, 2.558057, 35.781499], [3.349267, 2.558057, 43.175481], [0.0, 0.0, 22.842031], [0.0, 0.0, 30.236013], [0.0, 0.0, 37.629995], [2.762, 2.762, 22.842031], [2.762, 2.762, 30.236013], [2.762, 2.762, 37.629995], [2.762, 2.762, 0.0], [0.0, 0.0, 26.539022], [0.0, 0.0, 33.933004], [0.0, 0.0, 41.326986], [2.762, 2.762, 26.539022], [2.762, 2.762, 33.933004], [2.762, 2.762, 41.326986], [2.822141, 5.187337, 24.690526], [2.822141, 5.187337, 32.084508], [2.822141, 5.187337, 39.47849], [5.463859, 2.425337, 24.690526], [5.463859, 2.425337, 32.084508], [5.463859, 2.425337, 39.47849], [2.701859, 0.336663, 20.993535], [2.701859, 0.336663, 28.387517], [2.701859, 0.336663, 35.781499], [2.701859, 0.336663, 43.175481], [0.060141, 3.098663, 28.387517], [0.060141, 3.098663, 35.781499], [0.060141, 3.098663, 43.175481]]}, "structure_after_relaxing_A": {"symbols": ["O", "O", "O", "O", "O", "O", "O", "O", "O", "O", "O", "O", "O", "O", "O", "O", "O", "O", "O", "O", "O", "O", "O", "O", "O", "O", "O", "O", "O", "O", "O", "O", "O", "Ge", "Ge", "Ge", "Ge", "Ge", "Ge", "Ge", "Ge", "Ge", "Ge", "Ge", "Ba", "Ba", "Ba", "Sr", "Sr", "Sr", "Ba", "Ba", "Sr", "Sr", "Sr", "O", "O", "O", "O", "O", "O", "O", "O", "O", "O", "O", "O", "O", "O", "O", "O", "O", "O", "O", "O", "O", "O", "O", "O", "O", "O", "O", "O", "O", "O", "O", "O", "O", "O", "O", "O", "O", "O", "O", "Ga", "Ga", "Ga", "Ga", "Ga", "Ga", "Ga", "Ga", "Ga", "Ga", "Ga", "Ga", "Ga", "Y", "Y", "Y", "Y", "Y", "Y", "Y", "Y", "Y", "Y", "Y", "Y", "Y"], "cell": [[5.524, 0.0, 0.0], [0.0, 5.524, 0.0], [0.0, 0.0, 45.023977]], "positions": [[1.180606, 1.475287, 44.680191], [1.346247, 1.415756, 7.633756], [1.352059, 1.417102, 15.232602], [4.177708, 1.415704, 7.634528], [4.176076, 1.427053, 15.302739], [1.509213, 4.336986, 44.656588], [1.346292, 4.108296, 7.633498], [1.332396, 4.101614, 15.236289], [4.177753, 4.108244, 7.63427], [4.163683, 4.104097, 15.309644], [0.117416, 5.569334, 1.909004], [0.000434, 5.523771, 9.542516], [0.088329, 5.543517, 17.170451], [2.61453, 2.75252, 1.943617], [2.761288, 2.762151, 9.542516], [2.607922, 2.767378, 17.206364], [1.350385, 1.395217, 3.884367], [1.346247, 1.415756, 11.451276], [1.308713, 1.312377, 19.317667], [4.179536, 1.411766, 3.789611], [4.177708, 1.415704, 11.450505], [4.090946, 1.351459, 18.955527], [1.323104, 4.09775, 3.869859], [1.346292, 4.108296, 11.451534], [1.582058, 4.211974, 19.343422], [4.174078, 4.113823, 3.773084], [4.177753, 4.108244, 11.450763], [4.31601, 4.053075, 18.893814], [5.500367, -0.006172, 5.738136], [5.523566, 0.000229, 13.359523], [2.795745, 2.764182, 5.726373], [2.762712, 2.761849, 13.359523], [3.070673, 2.60102, 20.894625], [-0.051773, 0.026287, -0.026417], [0.0, 0.0, 7.634013], [0.006879, -0.002313, 15.272727], [2.762, 2.762, 7.634013], [2.749341, 2.764841, 15.264787], [0.013161, -0.008799, 3.823611], [0.0, 0.0, 11.451019], [-0.063493, 0.051852, 19.111991], [2.741664, 2.753322, 3.816195], [2.762, 2.762, 11.451019], [2.877619, 2.864402, 19.092866], [2.763967, -0.01927, 1.920058], [2.761997, 1.2e-05, 9.542516], [2.744147, 0.009659, 17.176033], [0.011667, 2.717068, 1.989469], [8e-05, 2.762043, 9.542516], [0.023909, 2.742546, 17.128188], [2.765228, 5.519831, 5.729544], [2.762003, 5.523988, 13.359523], [5.513775, 2.758545, 5.737962], [5.52392, 2.761957, 13.359523], [5.565437, 2.884791, 20.957003], [1.243013, 1.535139, 22.535474], [1.089093, 1.674422, 29.842483], [1.090359, 1.67747, 37.231585], [3.929706, 1.120335, 23.139609], [3.851093, 1.087578, 30.629543], [3.857201, 1.100828, 38.032202], [4.030483, 1.187428, 0.043499], [1.745105, 4.44495, 22.497694], [1.672907, 4.436422, 29.842483], [1.673515, 4.440012, 37.233842], [4.423147, 3.877288, 23.218652], [4.434907, 3.849578, 30.629543], [4.430084, 3.860661, 38.029335], [4.436257, 3.962076, 0.149152], [0.581436, 0.175335, 24.714119], [0.587267, 0.203943, 32.084508], [0.590843, 0.213556, 39.462647], [2.184727, 2.97465, 24.704071], [2.174733, 2.965943, 32.084508], [2.169066, 2.97034, 39.465645], [1.09402, 1.670017, 26.932768], [1.089093, 1.674422, 34.326534], [1.075994, 1.68231, 41.711414], [3.85979, 1.093789, 26.114939], [3.851093, 1.087578, 33.539474], [3.840701, 1.085403, 40.961397], [1.676178, 4.429264, 26.949321], [1.672907, 4.436422, 34.326534], [1.69726, 4.464833, 41.680567], [4.444977, 3.839437, 26.14388], [4.434907, 3.849578, 33.539474], [4.450793, 3.847765, 40.944531], [5.065, 5.456957, 20.921831], [4.931998, 5.320275, 28.386505], [4.936733, 5.320057, 35.781499], [5.02339, 5.332618, 43.144315], [3.355286, 2.552411, 28.387811], [3.349267, 2.558057, 35.781499], [3.243031, 2.626616, 43.139483], [0.071024, -0.058179, 22.844844], [0.0, 0.0, 30.236013], [0.002143, 0.005742, 37.62143], [2.743253, 2.759917, 22.854666], [2.762, 2.762, 30.236013], [2.759692, 2.768491, 37.622071], [2.84368, 2.839034, 0.002947], [0.001761, -0.009995, 26.541744], [0.0, 0.0, 33.933004], [0.034637, -0.016567, 41.299263], [2.770431, 2.773784, 26.541151], [2.762, 2.762, 33.933004], [2.726301, 2.777675, 41.304493], [2.835741, 5.207414, 24.64734], [2.822141, 5.187337, 32.084508], [2.829667, 5.193889, 39.477473], [5.471531, 2.4094, 24.685786], [5.463859, 2.425337, 32.084508], [5.452969, 2.427041, 39.477086], [2.72122, 0.302893, 21.018429], [2.697504, 0.336895, 28.381837], [2.701859, 0.336663, 35.781499], [2.725149, 0.348427, 43.150328], [0.065863, 3.096571, 28.379825], [0.060141, 3.098663, 35.781499], [0.007935, 3.042101, 43.200423]]}}, "run_times": ["r²SCAN relaxation of a strained layer in the DFT code, 4 runs (20 atoms): 21 to 48 s each on 16 vCPUs (AMD EPYC, Intel Xeon).", "r²SCAN bands and permittivity of a strained layer in the DFT code, 2 runs (20 atoms): 62 to 88 s each on 16 vCPUs (AMD EPYC).", "r²SCAN, HSE06, dielectric-dependent hybrid and spin–orbit levels of a strained layer in the DFT code, 2 runs (20 atoms): 82 to 270 s each on 16 vCPUs (AMD EPYC, Intel Xeon).", "r²SCAN relaxation of the superlattice (120 atoms): 221 s on 16 vCPUs (AMD EPYC)."]}